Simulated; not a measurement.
{"material": "amorphous As₁₅Te₃₃S₂₆Se₂₆", "family": "infrared chalcogenide glasses", "design": {"base": "Te", "second": "Se", "second_percent": 26, "third": "As", "third_percent": 15, "fourth": "S", "fourth_percent": 26}, "nominal_atomic_percent": {"As": 15.0, "S": 26.0, "Se": 26.0, "Te": 33.0}, "method": "A learned potential (a NEP) made 4 melts of about 99 atoms at 1400 K. The DFT code then cooled them on r²SCAN+rVV10's own forces, from 1200 to 300 K at 14 K/ps under 0.3 GPa, at Γ, with large-core PAW datasets, a cutoff of 300 eV, a smearing of 0.15 eV, steps of 7 fs and a loose convergence of the electrons. It then relaxed the atoms and the volume at 0 K, with its usual datasets. The load was chosen to bring six trial glasses near their measured densities when a learned potential cooled them. So fast a quench leaves more disorder than a real glass has, and the composition may really crystallise or unmix. The DFT code calculated the cells in r²SCAN+rVV10 at Γ, without spin. A cell counts as relaxed if no force is over 0.15 eV/Å. A learned potential proposes how the ions follow a strain or a field, and directions in which it slides are pinned. That can leave one cell's modulus a fifth too high. The moduli are Voigt's averages, an upper bound. Neighbours are counted within 0.4 Å of the sum of their covalent radii but not across four-membered rings, and their means are over the atoms. The mean bond length averages each kind of bond's median. The formation energy is from the elements' crystals, in the same build and at the same cutoff but on their own k-meshes, with no correction. The electrons' responses are plain r²SCAN's. ε∞ and the Born charges are by perturbation theory, on a shifted 2×2×2 mesh. The spectrum is the DFT code's, of independent electrons on a 2×2×2 mesh, with the empty bands raised by HSE06's shift. Tauc's line is fitted where α is 100,000 to 400,000 per cm. The index is at 1550 nm, from that spectrum alone. The index leaves out the defects' absorption, below the Tauc gap or under 0.25 eV in r²SCAN. From that cut up to the foot of the range of Tauc's fit, or to 0.2 eV above the cut if that is higher, ε₂ is capped by a curve of Tauc's form, (1 − cut/E)², which is scaled to meet the spectrum there, so that ε₂ falls to zero with no step. That shape is a choice. The index's standard error holds the cut and the cap still. A nearly gapless cell's index can be a fifth from the others'. In plain r²SCAN the mean gap of the cells is 0.89 eV at Γ, but 0.82 eV on the spectrum's mesh, so a gap at Γ can overstate a cell's band gap.", "check_against_measurements": "None of these values has been checked against measurements.", "density_g_per_cm3": {"mean": 4.346, "standard_error": 0.01, "cells": 4}, "youngs_modulus_gpa": null, "refractive_index": {"mean": 3.039, "standard_error": 0.025, "cells": 4}, "static_dielectric_constant": {"mean": 13.734, "standard_error": 0.82, "cells": 4}, "tauc_gap_ev": {"mean": 1.174, "standard_error": 0.005, "cells": 4}, "mean_coordination": {"mean": 2.222, "standard_error": 0.012, "cells": 4}, "mean_bond_length_angstrom": {"mean": 2.461, "standard_error": 0.002, "cells": 4}, "formation_energy_ev_per_atom": {"mean": 0.05, "standard_error": 0.001, "cells": 4}, "reuss_lower_bound_on_youngs_modulus_gpa": null, "neighbours": {"As": {"As": {"number": 0.1, "median_distance_angstrom": 2.496}, "S": {"number": 1.383, "median_distance_angstrom": 2.275}, "Se": {"number": 1.133, "median_distance_angstrom": 2.426}, "Te": {"number": 0.4, "median_distance_angstrom": 2.663}}, "S": {"As": {"number": 0.806, "median_distance_angstrom": 2.275}, "S": {"number": 0.291, "median_distance_angstrom": 2.043}, "Se": {"number": 0.126, "median_distance_angstrom": 2.201}, "Te": {"number": 0.757, "median_distance_angstrom": 2.443}}, "Se": {"As": {"number": 0.66, "median_distance_angstrom": 2.426}, "S": {"number": 0.126, "median_distance_angstrom": 2.201}, "Se": {"number": 0.311, "median_distance_angstrom": 2.364}, "Te": {"number": 0.913, "median_distance_angstrom": 2.568}}, "Te": {"As": {"number": 0.183, "median_distance_angstrom": 2.663}, "S": {"number": 0.595, "median_distance_angstrom": 2.443}, "Se": {"number": 0.718, "median_distance_angstrom": 2.568}, "Te": {"number": 0.718, "median_distance_angstrom": 2.785}}}, "spectrum": {"note": "Near and below the gap it includes the defect states that so fast a quench leaves. There one cell's transition can dominate, and so coarse a mesh can exaggerate it.", "photon_energy_ev": [0.2, 0.7, 1.2, 1.7, 2.2, 2.7, 3.2, 3.7, 4.2], "epsilon_2": [0.0, 0.0, 0.356, 2.596, 6.603, 8.913, 9.985, 10.056, 9.182]}, "each_cells_hse06_gap_between_levels_at_gamma_ev": [1.26, 1.265, 1.558, 1.16], "hse06_shift_of_the_spectrum_ev": 0.449, "each_cells_refractive_index": [3.031, 3.058, 2.974, 3.092], "notes_on_the_results": {"why_null": "Values of youngs_modulus_gpa and reuss_lower_bound_on_youngs_modulus_gpa that aren't known to be sound are left out.", "remarks": ["HSE06's highest filled and lowest empty levels at Γ may be a defect's.", "HSE06's shift is how much further apart it puts the six levels on each side of the gap, on average, than r²SCAN does.", "Tauc's line is fitted to the cells' mean r²SCAN spectrum of independent electrons, raised by HSE06's shift, where α is 100,000 to 400,000 cm⁻¹.", "The cells that have a spectrum have a mean density of 4.346 g/cm³.", "The index depends on the place and the shape of its cut. With a linear ramp from 0.2 eV below the cut to 0.2 eV above it, in place of the cap, it would be 3.055."]}, "run_times": ["melt and quench on a learned NEP in LAMMPS, and an anneal on PET-MAD-S 1.6, of which only 4 hot melts are used here, 6 runs (96 to 101 atoms): 973 to 1,135 s each on 4 vCPUs (AMD EPYC).", "r²SCAN+rVV10 dynamics in the DFT code, for one of a quench's four stages, 16 runs (96 to 101 atoms): 250 to 522 s each on one H100.", "r²SCAN+rVV10 relaxation, 4 runs (96 to 101 atoms): 172 to 400 s each on 8 vCPUs (AMD EPYC, Intel Xeon).", "r²SCAN optical spectrum and HSE06 levels in the DFT code, 4 runs (96 to 101 atoms): 115 to 241 s each on 16 vCPUs (AMD EPYC, Intel Xeon).", "r²SCAN+rVV10 elastic constants in the DFT code, with the ions' moves proposed by the learned potential PET-MAD-S 1.6, 4 runs (96 to 101 atoms): 256 to 616 s each on 16 vCPUs (AMD EPYC, Intel Xeon).", "r²SCAN response to a field in the DFT code, 4 runs (96 to 101 atoms): 19 to 26 s each on one H100.", "r²SCAN+rVV10 force constants in the DFT code, along moves proposed by the learned potential PET-MAD-S 1.6, 4 runs (96 to 101 atoms): 135 to 292 s each on 16 vCPUs (AMD EPYC, Intel Xeon)."]}